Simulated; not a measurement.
{"material": "amorphous Zn₅₁In₂₂Ga₁₈W₉ oxide", "family": "amorphous oxide semiconductors", "design": {"base": "Zn", "second": "In", "second_percent": 22, "third": "Ga", "third_percent": 18, "fourth": "W", "fourth_percent": 9}, "nominal_atomic_percent": {"Ga": 7.56, "In": 9.24, "O": 57.98, "W": 3.78, "Zn": 21.43}, "method": "One cell of this glass, which learned potentials quenched from the melt and DFT then relaxed. One cell's values scatter about the glass's. Springs kept the hot anions from pairing. So fast a quench leaves more disorder than a real glass has, and the composition may really crystallise or unmix. VASP then calculated the cells in r²SCAN+rVV10 at one k-point, without spin. A cell counts as relaxed if no force is over 0.15 eV/Å. A learned potential proposes how the ions follow a strain or a field, and directions in which it slides are pinned. That can leave one cell's modulus a fifth too high. The moduli are Voigt's averages, an upper bound. Neighbours are counted within 1.32 times the cation's usual distance to its three nearest anions, and their means are over the cations. The mean bond length averages each kind of bond's median. The formation energy is from the elements' crystals and molecules, whose runs had their own cutoff and k-meshes, with no correction. The electrons' responses are plain r²SCAN's. ε∞ is from our DFT code, by perturbation theory on a 3×3×3 mesh, with the cells as VASP had relaxed them. The ions' part of κ is VASP's, with Born charges from a finite field at one k-point. The spectrum is VASP's, of independent electrons on a 3×3×3 mesh, with the empty bands raised by HSE06's shift. Tauc's line is fitted where α is 30,000 to 200,000 per cm, and no gap is given where it ends well below the cells' lowest transitions. The index is at 633 nm, from our DFT code's ε∞, with that spectrum's dispersion.", "check_against_measurements": {"summary": "Against measurements on dense films and bulk glasses of oxides and oxynitrides, this method's mean error, and its root-mean-square error in a change, were: density 1% low and 5% (45 cases); Young's modulus 18% low and 21% (29 cases); index 1% high and 3% (34 cases); dielectric constant κ 3% low and 37% (76 cases); Tauc gap 13% low and 23% (31 cases, and 1 with no value). Over amorphous materials of all sorts, they were 1% high and 2% for 50 bond lengths, and 1% high and 13% for 53 coordination numbers. No formation energy or thermal conductivity was compared. Those cases had ε∞ from VASP's finite field at one k-point, so the index and κ with our DFT code's ε∞ haven't been compared with measurements.", "properties": {"density": {"bar": "met", "least_change_taken_as_resolved": "12%"}, "Young's modulus": {"bar": "missed, with an error in a change of 21% (23% among films), against a bar of 11% and 64% for predicting no change", "least_change_taken_as_resolved": "26%"}, "refractive index": {"bar": "missed, with an error in a change of 4.1% among films, against a bar of 3.5% and 19% for predicting no change", "least_change_taken_as_resolved": "7%"}, "dielectric constant κ": {"bar": "missed, with an error in a change of 37% (45% among films), against a bar of 15% and 90% for predicting no change", "least_change_taken_as_resolved": "57%"}, "mean bond length": {"bar": "missed, with an error in a change of 2.7% among films, against a bar of 2% and 22% for predicting no change", "least_change_taken_as_resolved": "4%"}, "mean coordination number": {"bar": "missed, with an error in a change of 13% (15% among films), against a bar of 10% and 69% for predicting no change", "least_change_taken_as_resolved": "17%"}}}, "atoms_in_the_cell": {"Ga": 7, "In": 9, "O": 57, "W": 4, "Zn": 21}, "density_g_per_cm3": 6.051, "mean_coordination": 4.634, "mean_bond_length_angstrom": 2.003, "formation_energy_ev_per_atom": -1.781, "static_dielectric_constant": 15.901, "refractive_index": 2.062, "electronic_dielectric_constant": 4.053, "hse06_gap_between_levels_at_gamma_ev": 2.818, "failures": ["It gave no elastic constants. They came out unstable, which this method's noise can cause."], "structure_from_the_learned_potential": {"cubic_cell_side_angstrom": 10.806, "positions_angstrom": {"Ga": [[7.912, 3.565, 3.285], [3.645, 6.337, 0.834], [0.683, 7.102, 10.581], [8.844, 8.089, 10.343], [6.458, 4.847, 6.127], [7.321, 0.599, 2.927], [2.671, 4.472, 9.212]], "In": [[8.522, 4.722, 10.79], [1.474, 10.127, 0.819], [3.577, 0.664, 9.514], [9.013, 6.479, 2.633], [5.87, 5.757, 9.383], [9.051, 6.633, 7.759], [4.061, 10.541, 2.465], [10.64, 2.417, 2.918], [4.91, 0.223, 6.105]], "O": [[3.922, 5.43, 10.049], [0.528, 0.075, 7.308], [4.977, 7.374, 8.337], [9.794, 1.47, 9.346], [9.15, 4.387, 8.813], [5.789, 4.372, 7.768], [2.102, 9.525, 2.755], [6.931, 7.413, 3.668], [3.891, 9.965, 7.969], [6.034, 10.028, 2.469], [0.853, 1.543, 4.749], [5.572, 9.002, 5.803], [9.301, 0.327, 5.825], [1.431, 0.137, 9.692], [8.545, 9.678, 9.442], [10.263, 7.545, 9.195], [2.656, 2.74, 10.027], [6.462, 4.076, 10.641], [9.607, 4.46, 3.643], [9.444, 2.837, 6.304], [6.278, 0.93, 4.653], [8.264, 8.11, 1.31], [9.808, 7.585, 4.118], [10.08, 6.066, 0.836], [10.759, 5.724, 6.739], [1.478, 3.566, 2.294], [8.876, 8.496, 6.539], [3.944, 4.792, 1.928], [10.721, 8.787, 0.551], [9.743, 3.281, 0.992], [1.063, 5.131, 9.904], [3.606, 0.2, 4.528], [6.609, 2.453, 2.418], [7.773, 6.637, 9.598], [5.184, 6.107, 5.51], [5.664, 1.233, 9.922], [5.399, 6.933, 0.818], [6.836, 3.611, 4.85], [2.747, 7.726, 6.565], [7.61, 5.051, 2.088], [1.99, 6.947, 1.189], [2.607, 4.732, 7.412], [8.026, 5.758, 6.222], [3.738, 3.379, 4.711], [7.242, 1.544, 7.573], [4.165, 7.863, 3.469], [8.626, 9.939, 3.613], [8.741, 1.866, 3.595], [0.483, 9.429, 5.167], [2.286, 7.865, 9.406], [8.021, 0.375, 1.065], [4.152, 1.704, 7.479], [1.841, 6.099, 4.2], [0.015, 0.625, 1.724], [3.547, 10.228, 0.42], [4.187, 1.796, 1.948], [0.86, 2.656, 7.511]], "W": [[9.547, 9.142, 5.025], [10.745, 1.433, 6.315], [5.469, 7.645, 4.643], [3.443, 8.21, 8.108]], "Zn": [[1.76, 6.067, 6.092], [3.015, 3.06, 1.205], [0.896, 1.95, 9.361], [3.354, 3.214, 6.522], [6.372, 8.331, 1.704], [9.486, 1.465, 0.439], [9.401, 9.808, 1.738], [0.51, 4.544, 0.957], [2.77, 4.574, 3.599], [5.814, 5.027, 1.563], [10.332, 10.296, 8.927], [7.738, 1.761, 5.644], [7.277, 0.159, 9.948], [9.6, 4.788, 5.5], [8.627, 2.644, 8.254], [5.108, 2.431, 3.807], [0.199, 4.442, 8.162], [1.823, 10.521, 4.429], [5.792, 2.516, 8.332], [5.781, 2.271, 0.73], [2.063, 7.623, 3.134]]}}, "structure_relaxed_by_dft": {"cubic_cell_side_angstrom": 10.762, "positions_angstrom": {"Ga": [[7.884, 3.555, 3.276], [3.637, 6.339, 0.858], [0.695, 7.071, 10.501], [8.835, 8.063, 10.3], [6.378, 4.828, 6.095], [7.29, 0.586, 2.919], [2.673, 4.459, 9.173]], "In": [[8.489, 4.701, 10.748], [1.483, 10.072, 0.818], [3.566, 0.654, 9.491], [8.963, 6.473, 2.626], [5.849, 5.745, 9.372], [8.986, 6.621, 7.717], [4.038, 10.477, 2.491], [10.606, 2.393, 2.907], [4.923, 0.224, 6.12]], "O": [[3.906, 5.419, 10.028], [0.583, 0.057, 7.275], [4.986, 7.322, 8.262], [9.761, 1.458, 9.269], [9.109, 4.362, 8.776], [5.733, 4.366, 7.75], [2.058, 9.51, 2.768], [6.927, 7.362, 3.651], [3.923, 9.921, 7.954], [6.007, 9.959, 2.515], [0.869, 1.549, 4.735], [5.56, 8.955, 5.781], [9.295, 0.305, 5.818], [1.443, 0.142, 9.657], [8.515, 9.635, 9.367], [10.243, 7.534, 9.104], [2.644, 2.734, 10.003], [6.438, 4.029, 10.587], [9.581, 4.448, 3.623], [9.409, 2.81, 6.309], [6.257, 0.916, 4.643], [8.237, 8.094, 1.306], [9.801, 7.562, 4.091], [10.031, 6.056, 0.824], [10.694, 5.715, 6.716], [1.473, 3.557, 2.296], [8.787, 8.457, 6.504], [3.924, 4.784, 1.946], [10.673, 8.767, 0.497], [9.714, 3.261, 0.977], [1.06, 5.125, 9.87], [3.606, 0.195, 4.548], [6.586, 2.444, 2.406], [7.755, 6.605, 9.568], [5.112, 6.075, 5.435], [5.632, 1.222, 9.865], [5.406, 6.899, 0.785], [6.778, 3.588, 4.823], [2.746, 7.728, 6.488], [7.583, 5.031, 2.067], [1.973, 6.955, 1.187], [2.587, 4.757, 7.378], [7.961, 5.718, 6.201], [3.703, 3.356, 4.714], [7.174, 1.491, 7.541], [4.145, 7.858, 3.395], [8.606, 9.912, 3.597], [8.712, 1.852, 3.598], [0.506, 9.347, 5.199], [2.286, 7.833, 9.348], [7.955, 0.37, 1.036], [4.1, 1.7, 7.47], [1.81, 6.087, 4.181], [0.014, 0.624, 1.687], [3.557, 10.15, 0.435], [4.172, 1.769, 1.953], [0.91, 2.658, 7.479]], "W": [[9.514, 9.117, 5.019], [10.738, 1.432, 6.317], [5.442, 7.621, 4.589], [3.449, 8.172, 8.046]], "Zn": [[1.726, 6.078, 6.07], [3.007, 3.043, 1.224], [0.885, 1.963, 9.369], [3.258, 3.178, 6.513], [6.347, 8.314, 1.657], [9.415, 1.457, 0.411], [9.365, 9.78, 1.725], [0.513, 4.543, 0.966], [2.753, 4.561, 3.61], [5.785, 4.964, 1.566], [10.328, 10.214, 8.887], [7.734, 1.726, 5.612], [7.246, 0.169, 9.808], [9.552, 4.771, 5.475], [8.557, 2.63, 8.211], [5.086, 2.427, 3.811], [0.199, 4.432, 8.132], [1.824, 10.471, 4.472], [5.744, 2.527, 8.306], [5.769, 2.229, 0.724], [2.011, 7.62, 3.143]]}}, "run_times": ["r²SCAN response to a field in our DFT code, 4 runs (98 to 99 atoms): 29 to 38 s each on one H100."]}